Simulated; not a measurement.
{"formula": "Na3Ba3Sb2As", "space_group": "P-62m", "property": "effective masses", "method": {"name": "r²SCAN+rVV10 without spin–orbit coupling or phonons, as the bare bands' conductivity masses, averaged over each edge's carriers at 300 K", "program": "The DFT code and BoltzTraP2 26.3.1", "known_error": "In our tests against HSE06 with spin–orbit coupling, r²SCAN's mean masses were 8% off for the electrons of 12 semiconductors and 13% off for the holes of nine, which were mostly too light."}, "notes": ["A carrier's mass is the harmonic mean over directions.", "The distance to the next band is the least at one k-point, among the states within 0.1 eV of the edge.", "Spin–orbit coupling on its heavy atoms can change the masses markedly.", "The remaining notes are on the crystal's structure and ground state.", "Without spin–orbit coupling, a narrow gap in r²SCAN+rVV10 of a compound of Sb, Te, Hg or Tl can be too wide as well as too narrow."], "values": {"electron_mass_mₑ": 0.35, "electron_masses_by_direction_mₑ": {"in the ab plane": 0.5, "along c": 0.22}, "electron_density_of_states_mass_mₑ": 0.34, "effective_density_of_conduction_states_at_300_K_per_cm3": 4.9e+18, "conduction_bottom_at": "Γ", "distance_to_the_next_conduction_band_eV": 0.35, "hole_mass_mₑ": 0.36, "hole_masses_by_direction_mₑ": {"in the ab plane": 0.99, "along c": 0.16}, "hole_density_of_states_mass_mₑ": 0.5, "effective_density_of_valence_states_at_300_K_per_cm3": 8.8e+18, "valence_top_at": "Γ", "distance_to_the_next_valence_band_eV": 0.3}, "structure": {"cell": {"a": 8.366, "c": 4.968}, "sites": [["Na", "3f", 0.2355, 0, 0], ["Ba", "3g", 0.5983, 0, 0.5], ["Sb", "2c", "1/3", "2/3", 0], ["As", "1b", 0, 0, 0.5]], "relaxed_in": "r²SCAN+rVV10", "starting_structure": "a calculated one from the Open Quantum Materials Database"}, "ground_state": {"method": "r²SCAN+rVV10", "program": "dft", "energy_above_hull_meV_per_atom": 15, "magnetic_order": "none"}, "run_times": {"this_property": ["r²SCAN+rVV10 single point with band energies, 2 runs (9 atoms, 45 k-points): 19 s (bands at 25 k-points) and 29 s (bands at 49 k-points) on 4 vCPUs (Intel Xeon).", "r²SCAN+rVV10 single point with band energies, 4 runs (9 atoms, 45 k-points): from 10 s (bands at 54 k-points) to 22 s (bands at 320 k-points) on 16 vCPUs, summing to 59 s.", "BoltzTraP2, band interpolation and Boltzmann transport (9 atoms, 5 bands, 168 irreducible k-points): 11 s on 4 vCPUs (AMD EPYC).", "Together these used 20 vCPU-minutes."]}}